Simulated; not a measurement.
{"title": "A matched pair for the selective deposition of HfO₂: HfCl₄, with Si(nPr)(OMe)₃ as the inhibitor, on oxidised Mo and on SiO₂", "precursor": "HfCl₄ [hafnium tetrachloride]", "inhibitor": "Si(nPr)(OMe)₃ [trimethoxy(propyl)silane]", "co-reactant": "H₂O [water]", "series": ["Selective deposition: HfCl₄ [hafnium tetrachloride], after Si(nPr)(OMe)₃ [trimethoxy(propyl)silane], on two surfaces. The first is each member in turn, and the second is amorphous SiO₂ with 4.1 OH per nm²", "Selective deposition: HfCl₄ [hafnium tetrachloride], after each inhibitor, on two surfaces. The first is amorphous MoO₃ with 4.1 OH per nm² (a model of molybdenum's native oxide), and the second is amorphous SiO₂ with 4.1 OH per nm²"], "method": "Plane-wave PAW DFT, on periodic slabs. Learned potentials quenched any glass and proposed the poses and paths, and r²SCAN+rVV10 refined the lowest, so it gives the structures, bond lengths and charges. The other functionals' energies are single points on those structures, with hybrids only where the slab has a gap. A lower pose or path may exist, and only a few sorts of first reaction were searched. On a layer those were up to three sorts at what is left of the surface, and one attack on the inhibitor.", "known_errors": "Such calculations failed our test of whether they predict a measured selectivity. A kinetic rule, which we fixed beforehand, turned their energies into a call of growth on one surface, on the other, or with no selectivity. It was right for 22 of 50 published cases (44%), where always saying “no selectivity” is right for 25. Of the 25 selective cases it got 6 and had 3 backwards, and it called 9 of the other 25 selective. Where all the functionals agreed it was right for 19 of 38. On 24 further cases it got 11, as does that same guess. This tests the slabs, the energies and that rule together, and says nothing of any one energy's accuracy. The simpler comparisons of rates that are given here weren't tested themselves, and neither they nor the methods' agreement should be read as a forecast of whether or where a film grows. Each surface is one small, ideal patch, which is taken to stay as it is. A rate is that of the most reactive site that was found, however scarce, so a face with few such sites can seem as reactive as one with many. Steps, grain boundaries, dirt, later reactions, the precursor's decomposition in the gas and the growth of nuclei are left out, so a ratio of first steps' rates isn't a film's selectivity. This method's transition states missed our check against measurements: r²SCAN+rVV10 put 18 of 19, mostly of small molecules on silicon and metals, lower against the gas than experiments do, and was off by 0.38 eV on average (76% of their mean size, or 3.7 decades in a rate at 250 °C), and rev-vdW-DF2 by 0.30 eV (59%). A second check judged r²SCAN+rVV10's mean errors by pass marks that we fixed beforehand. Its measurements are mostly of small molecules, and its desorptions mostly of weakly bound ones, near 200 K. The 55 free-energy barriers to desorption from metals were 22% off, mostly too high, which passes, but is no better than guessing one value for all (rev-vdW-DF2 was 30% off, mostly too low, and misses). Without Au and Ag r²SCAN+rVV10's error is 32%, which would miss. The 31 on bare oxides and graphite were 18% off, which passes (rev-vdW-DF2 was 29% off, and misses). The 20 prefactors of desorption were 1.5 decades off, mostly too high, which only just passes, but is no better than guessing one value for all. The 16 free-energy barriers to a first reaction on metals were 26% off, mostly too low, which misses (rev-vdW-DF2 was 26% off, mostly too low, and misses). The 14 free-energy barriers to a layer's decomposition on metals were 51% off, mostly too high, which misses, and is no better than guessing one value for all (rev-vdW-DF2 was 50% off, and misses). The worst was four times too high, in a perfect layer that left its fragments no free site, and 3 more layers gave no value. The 10 chances that a precursor reacts at a collision were 4.2 decades off, too high in 8, which misses, and is no better than guessing one value for all (rev-vdW-DF2 was 4.0 decades off, too high in 8, and misses). About half of those references are our estimates from the dose that saturates a face, whereas the calculation is for its best site. The 12 chances that H₂ or CH₄ reacts at a collision with a metal were 1.6 decades off, too high in 12, which passes (rev-vdW-DF2 was 1.0 decades off, too high in 10, and passes). The 43 full layers' densities were 27% off, which misses. On metals the outcome was right for 42 of 43 molecules that react on heating, and 18 of 27 that leave whole, which misses. Another 5 of its slowest cases hadn't ended. No rate was checked for a precursor of Mo, Ru or Hf, on a native oxide, or for any precursor on a layer. The SiO₂ slab isn't in its lowest form. The values here count from the slab as it was prepared, unless they say otherwise.", "definitions": "Energies are electronic ones, in eV, with no zero-point term. A binding energy, a top and a reaction energy count from the surface and the molecule apart, and are negative where they lie lower. A reaction's top is its highest saddle, or what stands in for one, and its products may lie higher still. Its barrier is that top above the whole molecule's bound state, as it's given. No barrier was searched between that state and the gas or a path's start, so the desorption barrier is taken as the binding's size. A reaction's values are those of the site where its path was followed, and its product may lie lower at another. A table of the fastest reaction's rates takes each method's own fastest at each temperature. But on a layer each reaction's way in from the gas was followed too, and gives the top where it's the harder step. A layer's loss counts from the intact layer, with any co-reactant apart. It's that of one of the better-held molecules, so a weaker one may go sooner, and the last ones later. A method that has no value for it is given r²SCAN+rVV10's in the fates. Those and the uptakes are a freshly dosed layer's, before any co-reactant. A star marks what is bound to the surface, and ·H a molecule or ligand that has taken up a hydrogen.", "rates": {"about": "Rates are by transition-state theory, from each named method's energies on r²SCAN+rVV10's structures, with a value for each temperature. The spread is the range of the methods' logarithms. rev-vdW-DF2 and optB88-vdW are close kin, so their agreement shows little. Gases are ideal, with their translation, rigid rotation, symmetry number and spin. Calculated vibrations are r²SCAN+rVV10's harmonic ones, of the whole molecule and of the surface's light atoms that it engages. A small imaginary one counts as real, and any under 50 cm⁻¹ is raised to that. Vibrations from the clean face are r²SCAN+rVV10's harmonic ones for the same sort of state without the inhibitor, so they leave out any entropy that crowding takes. Estimated vibrations come from a rule of ours, which turns a gas's rigid motions into soft vibrations and is fitted to calculated ones, so their prefactors are only typical ones. On 919 calculated states, most of them outside that fit, it misses the free energy's thermal part by 12% on average (about 13-fold in a rate at 280 °C), and by far more with bulky ligands, so it's shifted to match a like calculated state where there is one. Every site is taken to cover 0.2 nm², to match the calculated one, to ignore its neighbours and to trap each molecule that strikes it while it's empty. Desorption follows from that by detailed balance. “At once” marks a constant over kT/h, about 10¹³ s⁻¹, where this theory fails and no spread is given. A reaction's rate is how fast an unreacted site is converted for good, if that were its only reaction. A product can fall back until its by-product leaves, or until a further step uses it up, which is assumed to take a second. Only the time that a site spends unreacted is counted, so a rate can exceed that step's. A layer's group that leaves as a molecule counts as lost only once it's in the gas. The rate includes the wait for a molecule, so it can't exceed the collisions, and methods that all reach that limit may still differ on the barrier. Tunnelling, other conformers and a weakly bound molecule's free gliding are left out, so the spread isn't the whole error. These are single steps on an ideal face, and not rates of growth.", "celsius": [150, 250, 350], "pressures_Pa": {"inhibitor": 100, "co-reactant": 100}}, "surfaces": {"oxidised Mo": {"is": "amorphous MoO₃ with 4.1 OH per nm² (a model of molybdenum's native oxide)", "note": "This is one patch of 1.5 nm² of one glass, whose sites differ from each other and from other patches'. It has a hollow about 5 Å deep. All of its Mo is Mo(VI), where a real native oxide has lower oxides and the metal beneath it, which can take or give electrons.", "slab's_band_edges_from_the_vacuum_eV": {"r²SCAN+rVV10": {"highest_filled": -8.36, "lowest_empty": -6.07}, "HSE06-D3(BJ)": {"highest_filled": -9.15, "lowest_empty": -5.84}}}, "SiO₂": {"is": "amorphous SiO₂ with 4.1 OH per nm²", "note": "This is one patch of 1.5 nm² of one glass, whose sites differ from each other and from other patches'. It has strained small rings, and hollows about 5 Å deep.", "slab's_band_edges_from_the_vacuum_eV": {"r²SCAN+rVV10": {"highest_filled": -8.15, "lowest_empty": -1.93}, "HSE06-D3(BJ)": {"highest_filled": -9.09, "lowest_empty": -1.75}}}}, "precursor_on_the_clean_surfaces": {"oxidised Mo": {"cell": "1.46 nm², 105 atoms before the gas, 1×1 k-points and 540 eV", "doubts": ["Some of these results are doubtful; see the notes after them."], "whole_molecule": {"held_by": "2 bonds between its Hf and the face's O, 1 bond between its Cl and the face's Mo and 2 hydrogen bonds between its Cl and the face's H", "shortest_distances_Å": {"its Hf to the face's O": 2.16, "its Cl to the face's Mo": 2.8, "its Cl to the face's H": 2.08}, "its_most_stretched_bond": "Hf–Cl, by 14%", "bader_charge_of_the_bound_molecule_e": 0.04, "binding_energy_eV": {"r²SCAN+rVV10": -1.42, "rev-vdW-DF2": -1.02, "optB88-vdW": -1.31, "HSE06-D3(BJ)": -1.11, "ωB97M-V": -1.25, "spread": "0.40 eV (28%)"}, "vibrations": "calculated", "desorption": {"log10_prefactor_per_second_at_250_C": 17.4, "log10_rate_constant_per_second": {"r²SCAN+rVV10": [1.6, 4.7, 6.7], "rev-vdW-DF2": [6.3, 8.4, 9.9], "optB88-vdW": [2.9, 5.7, 7.6], "HSE06-D3(BJ)": [5.3, 7.7, 9.2], "ωB97M-V": [3.6, 6.3, 8.1], "spread": [4.7, 3.7, 3.2]}}}, "fastest_reaction_by_r²SCAN+rVV10_at_250_C": {"equation": "O–H* + HfCl₄ → O–HfCl₃* + HCl", "sort": "exchange of its Cl with the face's O–H", "lengths_at_its_top_Å": {"O–H, parting": 1.4, "H–Cl, forming": 1.42, "Hf–O, forming": 2.15}, "barrier_eV": {"r²SCAN+rVV10": 0.74, "rev-vdW-DF2": 0.53, "optB88-vdW": 0.65, "HSE06-D3(BJ)": 0.59, "ωB97M-V": 0.81, "spread": "0.28 eV (38%)"}, "top_eV": {"r²SCAN+rVV10": -0.68, "rev-vdW-DF2": -0.49, "optB88-vdW": -0.66, "HSE06-D3(BJ)": -0.51, "ωB97M-V": -0.44, "spread": "0.24 eV (35%)"}, "desorption_barrier_of_the_by_product_eV": {"r²SCAN+rVV10": 0.61, "rev-vdW-DF2": 0.5, "optB88-vdW": 0.6, "HSE06-D3(BJ)": 0.55, "ωB97M-V": 0.54, "spread": "0.11 eV (18%)"}, "vibrations": "calculated", "log10_prefactor_per_second_at_250_C": 12.7}, "log10_rate_of_the_fastest_reaction_per_site_per_second": {"r²SCAN+rVV10": [2.8, 4.0, 3.9], "rev-vdW-DF2": [4.0, 3.7, 3.2], "optB88-vdW": [4.0, 4.1, 3.9], "HSE06-D3(BJ)": [4.0, 3.7, 3.3], "ωB97M-V": [3.6, 3.5, 2.9], "spread": [1.2, 0.6, 1.0]}, "other_reactions": [{"equation": "HfCl₄ → HfCl₃* + Cl*", "doubts": ["Some of these results are doubtful; see the notes after them."], "r²SCAN+rVV10": {"top_eV": -0.71, "reaction_energy_eV": -1.01}, "notes_on_the_results": {"doubts": ["Its top is a constrained structure, and no saddle.", "At 250 °C its product mostly falls back."]}}], "notes_on_the_results": {"doubts": ["The face has rearranged under the bound molecule, in that 1 of its Mo–O and 1 of its O–H bonds parted. The binding includes that, and no barrier to it was searched for.", "D3's coefficients for Mo switch near these structures, by a step of about 0.18 eV for each such atom, so HSE06-D3(BJ)'s values are less sure."]}}, "SiO₂": {"cell": "1.45 nm², 101 atoms before the gas, 1×1 k-points and 540 eV", "whole_molecule": {"held_by": "2 bonds between its Hf and the face's O and 2 hydrogen bonds between its Cl and the face's H", "shortest_distances_Å": {"its Hf to the face's O": 2.32, "its Cl to the face's H": 2.36}, "its_most_stretched_bond": "Hf–Cl, by 6%", "bader_charge_of_the_bound_molecule_e": -0.04, "binding_energy_eV": {"r²SCAN+rVV10": -1.32, "rev-vdW-DF2": -1.03, "optB88-vdW": -1.28, "HSE06-D3(BJ)": -1.36, "ωB97M-V": -1.44, "spread": "0.41 eV (31%)"}, "vibrations": "calculated", "desorption": {"log10_prefactor_per_second_at_250_C": 17.4, "log10_rate_constant_per_second": {"r²SCAN+rVV10": [3.0, 5.7, 7.6], "rev-vdW-DF2": [6.4, 8.5, 9.9], "optB88-vdW": [3.5, 6.2, 8.0], "HSE06-D3(BJ)": [2.5, 5.4, 7.3], "ωB97M-V": [1.6, 4.6, 6.7], "spread": [4.8, 3.9, 3.2]}}}, "fastest_reaction_by_r²SCAN+rVV10_at_250_C": {"equation": "O–H* + HfCl₄ → O–HfCl₃* + HCl", "sort": "exchange of its Cl with the face's O–H", "lengths_at_its_top_Å": {"O–H, parting": 1.39, "H–Cl, forming": 1.43, "Hf–O, forming": 2.1}, "barrier_eV": {"r²SCAN+rVV10": 0.59, "rev-vdW-DF2": 0.57, "optB88-vdW": 0.59, "HSE06-D3(BJ)": 0.63, "ωB97M-V": 0.72, "spread": "0.15 eV (25%)"}, "top_eV": {"r²SCAN+rVV10": -0.73, "rev-vdW-DF2": -0.47, "optB88-vdW": -0.69, "HSE06-D3(BJ)": -0.73, "ωB97M-V": -0.72, "spread": "0.26 eV (36%)"}, "desorption_barrier_of_the_by_product_eV": {"r²SCAN+rVV10": 0.5, "rev-vdW-DF2": 0.4, "optB88-vdW": 0.49, "HSE06-D3(BJ)": 0.43, "ωB97M-V": 0.49, "spread": "0.10 eV (20%)"}, "vibrations": "calculated", "log10_prefactor_per_second_at_250_C": 12.5}, "log10_rate_of_the_fastest_reaction_per_site_per_second": {"r²SCAN+rVV10": [4.2, 4.1, 4.0], "rev-vdW-DF2": [4.1, 3.7, 3.1], "optB88-vdW": [4.2, 4.1, 4.0], "HSE06-D3(BJ)": [4.2, 4.1, 4.0], "ωB97M-V": [4.1, 4.1, 4.0], "spread": [0.1, 0.4, 0.9]}}}, "inhibitor_on_the_clean_surfaces": {"oxidised Mo": {"cell": "1.46 nm², 105 atoms before the gas, 1×1 k-points and 540 eV", "doubts": ["Some of these results are doubtful; see the notes after them."], "whole_molecule": {"held_by": "1 hydrogen bond between its O and the face's H", "shortest_distances_Å": {"its O to the face's H": 1.52}, "bader_charge_of_the_bound_molecule_e": 0.09, "binding_energy_eV": {"r²SCAN+rVV10": -1.1, "rev-vdW-DF2": -0.98, "optB88-vdW": -1.21, "HSE06-D3(BJ)": -1.09, "ωB97M-V": -1.04, "spread": "0.23 eV (21%)"}, "vibrations": "calculated", "desorption": {"log10_prefactor_per_second_at_250_C": 19.7, "log10_rate_constant_per_second": {"r²SCAN+rVV10": [7.6, 11.5], "rev-vdW-DF2": [9.0, 11.1, 12.5], "optB88-vdW": [6.3, 8.9, 10.6], "HSE06-D3(BJ)": [7.8, 10.1, 11.6], "ωB97M-V": [8.3, 10.5, 12.0]}}}, "fastest_reaction_by_r²SCAN+rVV10_at_250_C": {"equation": "O–H* + Si(nPr)(OMe)₃ → O–Si(nPr)(OMe)₂* + MeOH", "doubts": ["Some of these results are doubtful; see the notes after them."], "sort": "exchange of its OMe with the face's O–H", "lengths_at_its_top_Å": {"O–H, parting": 2.19, "Si–O, parting": 2.04, "H–O, forming": 0.97, "Si–O, forming": 1.83}, "barrier_eV": {"rev-vdW-DF2": 0.98}, "reaction_energy_with_the_by_product_in_the_gas_eV": {"r²SCAN+rVV10": -0.41, "rev-vdW-DF2": -0.33, "optB88-vdW": -0.56, "HSE06-D3(BJ)": -0.59, "spread": "0.26 eV (63%)"}, "desorption_barrier_of_the_by_product_eV": {"r²SCAN+rVV10": 0.43, "rev-vdW-DF2": 0.33, "optB88-vdW": 0.46, "HSE06-D3(BJ)": 0.3, "spread": "0.16 eV (37%)"}, "vibrations": "calculated", "log10_prefactor_per_second_at_250_C": 11.9, "notes_on_the_results": {"doubts": ["Another proposed path, which might be lower, came to nothing in DFT."]}}, "other_reactions": [{"equation": "Si(nPr)(OMe)₃ → Si(nPr)(OMe)₂* + OMe*", "doubts": ["Some of these results are doubtful; see the notes after them."], "r²SCAN+rVV10": {"reaction_energy_eV": -1.4}, "notes_on_the_results": {"doubts": ["Its top is a constrained structure, and no saddle.", "At 250 °C its product mostly falls back."]}}], "notes_on_the_results": {"doubts": ["D3's coefficients for Mo switch near these structures, by a step of about 0.18 eV for each such atom, so HSE06-D3(BJ)'s values are less sure."]}}, "SiO₂": {"cell": "1.45 nm², 101 atoms before the gas, 1×1 k-points and 540 eV", "whole_molecule": {"held_by": "2 hydrogen bonds between its O and the face's H", "shortest_distances_Å": {"its O to the face's H": 1.68}, "bader_charge_of_the_bound_molecule_e": 0.07, "binding_energy_eV": {"r²SCAN+rVV10": -1.42, "rev-vdW-DF2": -1.36, "optB88-vdW": -1.7, "HSE06-D3(BJ)": -1.54, "ωB97M-V": -1.47, "spread": "0.34 eV (24%)"}, "vibrations": "calculated", "desorption": {"log10_prefactor_per_second_at_250_C": 20.5, "log10_rate_constant_per_second": {"r²SCAN+rVV10": [4.8, 7.8, 9.9], "rev-vdW-DF2": [5.6, 8.5, 10.4], "optB88-vdW": [1.5, 5.2, 7.6], "HSE06-D3(BJ)": [3.4, 6.7, 8.9], "ωB97M-V": [4.3, 7.4, 9.5], "spread": [4.1, 3.3, 2.8]}}}, "fastest_reaction_by_r²SCAN+rVV10_at_250_C": {"equation": "O–H* + Si(nPr)(OMe)₃ → O–Si(nPr)(OMe)₂* + MeOH", "sort": "exchange of its OMe with the face's O–H", "lengths_at_its_top_Å": {"O–H, parting": 1.36, "Si–O, parting": 1.78, "H–O, forming": 1.08, "Si–O, forming": 2.09}, "barrier_eV": {"r²SCAN+rVV10": 1.37, "rev-vdW-DF2": 1.32, "optB88-vdW": 1.45, "HSE06-D3(BJ)": 1.47, "ωB97M-V": 1.46, "spread": "0.15 eV (11%)"}, "reaction_energy_with_the_by_product_in_the_gas_eV": {"r²SCAN+rVV10": -0.9, "rev-vdW-DF2": -0.85, "optB88-vdW": -1.02, "HSE06-D3(BJ)": -1.0}, "desorption_barrier_of_the_by_product_eV": {"r²SCAN+rVV10": 0.4, "rev-vdW-DF2": 0.32, "optB88-vdW": 0.43, "HSE06-D3(BJ)": 0.33, "ωB97M-V": 0.39, "spread": "0.11 eV (27%)"}, "vibrations": "calculated", "log10_prefactor_per_second_at_250_C": 12.0}}}, "inhibitor_layers": {"oxidised Mo": {"form": "a layer of SiC₅H₁₃O₂ and CH₃O from Si(nPr)(OMe)₃, held by Si–O bonds (Si(nPr)(OMe)₃ → SiC₅H₁₃O₂* + CH₃O*)", "doubts": ["Some of these results are doubtful; see the notes after them."], "molecules_in_the_cell": 2, "molecules_per_nm2": 1.4, "height_Å": 3.7, "bonds_to_the_face_of_its_largest_fragment": {"Si–O": {"for_each_molecule": 1.0, "mean_Å": 1.67}}, "share_of_the_face_hidden_from_above": 0.75, "widest_opening_from_above_Å": 2.5, "widest_opening_with_one_missing_Å": 7.3, "face's_protons_left_in_the_cell": {"O–H": 6}, "energy_of_adding_the_first_eV": {"r²SCAN+rVV10": -1.06, "rev-vdW-DF2": -0.92, "optB88-vdW": -1.27, "HSE06-D3(BJ)": -1.04, "ωB97M-V": -0.96, "spread": "0.35 eV (33%)"}, "notes_on_the_results": {"doubts": ["The relaxation of the cell with 2 molecules stopped with a force of 0.11 eV/Å.", "D3's coefficients for Mo switch near these structures, by a step of about 0.17 eV for each such atom, so HSE06-D3(BJ)'s values are less sure."]}}, "SiO₂": {"form": "a layer of SiC₅H₁₃O₂ from Si(nPr)(OMe)₃, held by Si–O bonds, in place of some of the face's H (Si(nPr)(OMe)₃ + H* → SiC₅H₁₃O₂* + CH₄O)", "molecules_in_the_cell": 4, "molecules_per_nm2": 2.8, "height_Å": 4.7, "bonds_to_the_face": {"Si–O": {"for_each_molecule": 1.0, "mean_Å": 1.64}}, "hydrogen_bonds": {"the face's O–H to its O": {"for_each_molecule": 0.2, "mean_Å": 1.66}}, "share_of_the_face_hidden_from_above": 0.97, "widest_opening_from_above_Å": 0.7, "widest_opening_with_one_missing_Å": 4.2, "face's_protons_left_in_the_cell": {"O–H": 2}, "energy_of_adding_the_first_eV": {"r²SCAN+rVV10": -0.97, "rev-vdW-DF2": -0.94, "optB88-vdW": -1.12, "HSE06-D3(BJ)": -1.1, "ωB97M-V": -1.0, "spread": "0.18 eV (19%)"}, "loss_by_heat": {"equation": "C₅H₁₃O₂Si* + H* → C₃H₈ + C₂H₆O₂Si*", "doubts": ["The step C₅H₁₃O₂Si* + H* → C₃H₈ + C₂H₆O₂Si* uses up a cell's 2 remaining acidic H, so by itself it can take at most 2 of its 4 molecules, and only thins the layer.", "Some of these results are doubtful; see the notes after them."], "top_eV": {"r²SCAN+rVV10": 2.6, "rev-vdW-DF2": 2.54, "optB88-vdW": 2.65, "HSE06-D3(BJ)": 2.67, "ωB97M-V": 2.79, "spread": "0.25 eV (10%)"}, "reaction_energy_with_the_by_product_in_the_gas_eV": {"r²SCAN+rVV10": -0.63, "rev-vdW-DF2": -0.66, "optB88-vdW": -0.49, "HSE06-D3(BJ)": -0.66, "ωB97M-V": -0.55, "spread": "0.17 eV (27%)"}, "vibrations": "calculated", "log10_rate_per_molecule_per_second": {"r²SCAN+rVV10": [-17.2, -11.5, -7.6], "rev-vdW-DF2": [-16.5, -10.9, -7.1], "optB88-vdW": [-17.7, -11.9, -8.0], "HSE06-D3(BJ)": [-17.9, -12.1, -8.1], "ωB97M-V": [-19.4, -13.3, -9.1], "spread": [2.9, 2.0]}, "notes_on_the_results": {"doubts": ["A stretch of its way has no located saddle, and a higher one may lie there.", "The step C₅H₁₃O₃Si* + H* → C₅H₁₄O₃Si uses up a cell's 2 remaining acidic H, so by itself it can take at most 2 of its 4 molecules, and only thins the layer.", "The layer is crowded, in that its weakest molecule gains 0.3 eV less than a lone one in r²SCAN+rVV10. Any one molecule's loss can relieve that, so a fast loss may only thin the layer."]}}, "loss_by_H₂O": {"equation": "C₅H₁₃O₂Si* + H₂O → C₅H₁₄O₃Si + H*", "doubts": ["Some of these results are doubtful; see the notes after them."], "top_eV": {"r²SCAN+rVV10": 0.93, "rev-vdW-DF2": 0.95, "optB88-vdW": 0.96, "HSE06-D3(BJ)": 1.08, "ωB97M-V": 1.05, "spread": "0.15 eV (16%)"}, "reaction_energy_with_the_by_product_in_the_gas_eV": {"r²SCAN+rVV10": 1.01, "rev-vdW-DF2": 0.88, "optB88-vdW": 1.29, "HSE06-D3(BJ)": 1.08, "ωB97M-V": 1.17, "spread": "0.41 eV (41%)"}, "vibrations": "calculated", "log10_rate_per_molecule_per_second": {"r²SCAN+rVV10": [-9.8, -7.7, -6.3], "rev-vdW-DF2": [-7.9, -6.5], "optB88-vdW": [-10.1, -8.0, -6.5], "HSE06-D3(BJ)": [-11.5, -9.1, -7.5], "ωB97M-V": [-11.2, -8.8, -7.3]}, "notes_on_the_results": {"doubts": ["The layer is crowded, in that its weakest molecule gains 0.3 eV less than a lone one in r²SCAN+rVV10. Any one molecule's loss can relieve that, so a fast loss may only thin the layer."]}}, "notes_on_the_results": {"doubts": ["By r²SCAN+rVV10 this form wouldn't be taken up in 100 s at 100 Pa and then stay for a second, between 100 and 300 °C, so the layer may not form."]}}}, "precursor_on_a_full_layer": {"oxidised Mo": "It wasn't calculated, since this layer isn't shown to stay at any of these temperatures, by any of the methods.", "SiO₂": {"note": "These take the layer as given, though r²SCAN+rVV10 doesn't show it to stay at 150 or 250 or 350 °C.", "cell": "1.45 nm², with 181 atoms in the slab and its layer, 1×1 k-points and a cutoff of 540 eV", "whole_molecule": {"held_by": "bonding of its Hf to an inhibitor's O", "shortest_distances_Å": {"its Hf to an inhibitor's O": 2.26}, "height_of_its_Hf_above_the_undisturbed_layer's_highest_heavy_atom_Å": 0.4, "bader_charge_of_the_bound_molecule_e": -0.06, "binding_energy_eV": {"r²SCAN+rVV10": -0.94, "rev-vdW-DF2": -0.78, "optB88-vdW": -1.01, "HSE06-D3(BJ)": -0.94, "ωB97M-V": -1.05, "spread": "0.27 eV (29%)"}, "vibrations": "estimated", "desorption": {"log10_prefactor_per_second_at_250_C": 19.0, "log10_rate_constant_per_second": {"r²SCAN+rVV10": [7.6, 9.8, 11.3], "rev-vdW-DF2": [9.6, 11.4, 12.6], "optB88-vdW": [6.9, 9.2, 10.8], "HSE06-D3(BJ)": [7.7, 9.9, 11.4], "ωB97M-V": [6.3, 8.8, 10.4], "spread": [3.3, 2.6, 2.2]}}}, "fastest_reaction_by_r²SCAN+rVV10_at_250_C": {"equation": "O–H* + HfCl₄ → O–HfCl₃* + HCl", "doubts": ["Some of these results are doubtful; see the notes after them."], "sort": "exchange of its Cl with the face's O–H", "lengths_at_its_top_Å": {"O–H, parting": 1.07, "H–Cl, forming": 1.7, "Hf–O, forming": 2.22}, "barrier_eV": {"r²SCAN+rVV10": 0.96, "rev-vdW-DF2": 1.17, "optB88-vdW": 1.14, "HSE06-D3(BJ)": 1.03, "ωB97M-V": 0.85, "spread": "0.32 eV (33%)"}, "top_eV": {"r²SCAN+rVV10": 0.02, "rev-vdW-DF2": 0.4, "optB88-vdW": 0.13, "HSE06-D3(BJ)": 0.09, "ωB97M-V": -0.2, "spread": "0.60 eV"}, "reaction_energy_with_the_by_product_in_the_gas_eV": {"r²SCAN+rVV10": 0.27, "rev-vdW-DF2": 0.54, "optB88-vdW": 0.38, "HSE06-D3(BJ)": 0.27, "ωB97M-V": -0.01, "spread": "0.55 eV (204%)"}, "desorption_barrier_of_the_by_product_eV": {"r²SCAN+rVV10": 0.41, "rev-vdW-DF2": 0.32, "optB88-vdW": 0.44, "HSE06-D3(BJ)": 0.35, "ωB97M-V": 0.37, "spread": "0.12 eV (29%)"}, "vibrations": "calculated and from the clean face and estimated", "log10_prefactor_per_second_at_250_C": 13.1, "notes_on_the_results": {"doubts": ["Its saddle wasn't followed down to the reactants and the products."]}}, "log10_rate_of_the_fastest_reaction_per_site_per_second": {"r²SCAN+rVV10": [-2.2], "rev-vdW-DF2": [-6.9, -6.0, -5.3], "optB88-vdW": [-3.7, -3.4, -3.2], "HSE06-D3(BJ)": [-3.2, -3.0, -2.8], "ωB97M-V": [0.2, -0.2, -0.5]}, "other_reactions": [{"equation": "O–[C₅H₁₃O₂Si]* + HfCl₄ → O–HfCl₃* + [C₅H₁₃O₂Si]Cl, where the inhibitor's group is in square brackets", "doubts": ["Some of these results are doubtful; see the notes after them."], "r²SCAN+rVV10": {"top_eV": 1.79, "reaction_energy_with_the_by_product_in_the_gas_eV": -0.13}, "notes_on_the_results": {"doubts": ["In the learned potential its products didn't keep the equation's bonds while they lay together on the surface, so only their energy apart is given.", "Other bonds changed too, or an inhibitor was pushed up, and the energies include that."]}}]}}, "precursor_on_a_layer_with_one_molecule_missing": {"oxidised Mo": "It wasn't calculated, since this layer isn't shown to stay at any of these temperatures, by any of the methods.", "SiO₂": {"note": "These take the layer as given, though r²SCAN+rVV10 doesn't show it to stay at 150 or 250 or 350 °C.", "cell": "1.45 nm², with 161 atoms in the slab and its layer, 1×1 k-points and a cutoff of 540 eV", "whole_molecule": {"held_by": "bonding of its Hf to the face's O", "shortest_distances_Å": {"its Hf to the face's O": 2.23}, "height_of_its_Hf_above_the_undisturbed_layer's_highest_heavy_atom_Å": -2.6, "bader_charge_of_the_bound_molecule_e": -0.07, "binding_energy_eV": {"r²SCAN+rVV10": -1.26, "rev-vdW-DF2": -1.04, "optB88-vdW": -1.33, "HSE06-D3(BJ)": -1.35, "ωB97M-V": -1.37, "spread": "0.33 eV (26%)"}, "vibrations": "estimated", "desorption": {"log10_prefactor_per_second_at_250_C": 17.6, "log10_rate_constant_per_second": {"r²SCAN+rVV10": [5.3, 7.2], "rev-vdW-DF2": [5.0, 7.5, 9.1], "optB88-vdW": [1.5, 4.6, 6.7], "HSE06-D3(BJ)": [1.3, 4.4, 6.5], "ωB97M-V": [1.0, 4.2, 6.3]}}}, "fastest_reaction_by_r²SCAN+rVV10_at_250_C": {"equation": "O–H* + HfCl₄ → O–HfCl₃* + HCl", "doubts": ["Some of these results are doubtful; see the notes after them."], "sort": "exchange of its Cl with the face's O–H", "lengths_at_its_top_Å": {"O–H, parting": 1.35, "H–Cl, forming": 1.43, "Hf–O, forming": 2.03}, "barrier_eV": {"r²SCAN+rVV10": 0.46, "rev-vdW-DF2": 0.41, "optB88-vdW": 0.43, "HSE06-D3(BJ)": 0.43, "ωB97M-V": 0.53, "spread": "0.12 eV (26%)"}, "top_eV": {"r²SCAN+rVV10": -0.81, "rev-vdW-DF2": -0.63, "optB88-vdW": -0.9, "HSE06-D3(BJ)": -0.92, "ωB97M-V": -0.84, "spread": "0.29 eV (36%)"}, "reaction_energy_with_the_by_product_in_the_gas_eV": {"r²SCAN+rVV10": -0.79, "rev-vdW-DF2": -0.67, "optB88-vdW": -0.93, "HSE06-D3(BJ)": -0.94, "ωB97M-V": -0.95, "spread": "0.28 eV (35%)"}, "desorption_barrier_of_the_by_product_eV": {"r²SCAN+rVV10": 0.34, "rev-vdW-DF2": 0.3, "optB88-vdW": 0.36, "HSE06-D3(BJ)": 0.34, "ωB97M-V": 0.31, "spread": "0.06 eV (18%)"}, "vibrations": "calculated and from the clean face and estimated", "log10_prefactor_per_second_at_250_C": 13.1, "notes_on_the_results": {"doubts": ["Its saddle wasn't followed down to the reactants and the products."]}}, "log10_rate_of_the_fastest_reaction_per_site_per_second": {"r²SCAN+rVV10": [4.2, 4.1, 4.1], "rev-vdW-DF2": [4.2, 4.1, 4.0], "optB88-vdW": [4.2, 4.1, 4.1], "HSE06-D3(BJ)": [4.2, 4.1, 4.1], "ωB97M-V": [4.2, 4.1, 4.1], "spread": [0.0, 0.0, 0.1]}, "other_reactions": [{"equation": "O–[C₅H₁₃O₂Si]* + HfCl₄ → O–HfCl₃* + [C₅H₁₃O₂Si]Cl, where the inhibitor's group is in square brackets", "doubts": ["Some of these results are doubtful; see the notes after them."], "r²SCAN+rVV10": {"top_eV": 0.8, "reaction_energy_with_the_by_product_in_the_gas_eV": -0.08}, "notes_on_the_results": {"doubts": ["Its saddle wasn't followed down to the reactants and the products."]}}]}}, "comparison": {"about": "These are calculated steps on ideal slabs, and no forecast of whether or where a film grows, even where the methods agree. A rule that we built on such steps called 22 of 50 published cases of selective deposition rightly (44%), where always saying “no selectivity” gets 25. What follows comes from the same states as the rates above. The precursor's uptake is how often an empty site gains it for at least a second. Where the bound molecule stays that long, every collision is assumed to count, less any that a calculated saddle before that state turns back. Otherwise it's the collisions times the chance of its likeliest reaction that leaves its central atom there. It has a range where a product can fall back or carry that atom off, or where the whole molecule, if it ignored its neighbours, would fill most sites but leaves within a second, as the further step that uses that state up takes a second or no time. Where r²SCAN+rVV10 has a by-product leave within that second, its calculated exit is the further step, and gives no range. By our own criterion the inhibitor stays where a lone molecule takes the layer's form within 100 s at 100 Pa, and then can't return to the gas within a second. A form that loses an H to a metal, or an acidic one to a bare metallic nitride's N or a metal's adsorbed O (whose hop to the metal is assumed), stays instead unless it's over 0.2 eV uphill in free energy, with that H adsorbed or gone as H₂ at 0.1 Pa, and always where we lack the H's energy. The layer is then taken to be complete, unless heat removes one of its molecules, or takes one over the top of a scission on a metal (other than a β hydrogen's), within a second, which may only thin it, and the precursor then has no rate. Nor has it where a form that wouldn't last crosses such a top, or loses one of two fragments other than H, sooner than it returns to the gas. Otherwise, where no form stays the surface is taken to be clean, though a few molecules may still break there, and where only another form does, whose layer wasn't calculated, the precursor has no rate. A layer is full by our own cut-off on what a further molecule gains, and a missing molecule's site is as it was before the inhibitor came. Further bonds, cross-links and reactions of a molecule's leftover ligands are left out, and only a few sorts of loss were searched. A form that has given off a by-product is assumed not to return, though on a hydroxylated oxide it might, by taking a neighbouring OH's proton.", "the_inhibitor's_fate": {"oxidised Mo": {"rev-vdW-DF2": ["doesn't stay", "doesn't stay", "doesn't stay"], "optB88-vdW": ["stays in another form", "stays in another form", "stays in another form"], "ωB97M-V": ["doesn't stay", null, null]}, "SiO₂": {"r²SCAN+rVV10": ["reacts too slowly to stay", "reacts too slowly to stay", "reacts too slowly to stay"], "rev-vdW-DF2": ["reacts too slowly to stay", "reacts too slowly to stay", "reacts too slowly to stay"], "optB88-vdW": ["reacts too slowly to stay", "stays", "stays"], "HSE06-D3(BJ)": ["reacts too slowly to stay", "reacts too slowly to stay", "reacts too slowly to stay"], "ωB97M-V": ["reacts too slowly to stay", "reacts too slowly to stay", "reacts too slowly to stay"]}}, "log10_of_the_precursor's_uptake_on_oxidised Mo_over_that_on_SiO₂": {"without the inhibitor": {"r²SCAN+rVV10": [0.0], "rev-vdW-DF2": [0.0], "optB88-vdW": [0.0, 0.0], "HSE06-D3(BJ)": [-0.7], "ωB97M-V": [-0.6, -1.1]}}, "at_250_C": {"without the inhibitor": "By r²SCAN+rVV10, on oxidised Mo the precursor is taken up by reacting (O–H* + HfCl₄ → O–HfCl₃* + HCl), at about 10^4 s⁻¹. On SiO₂ the precursor is taken up by reacting (O–H* + HfCl₄ → O–HfCl₃* + HCl), at about 10^4 s⁻¹. Its calculated uptake is within tenfold on the two by all 5 methods. It's over 1 s⁻¹ on both by all 5 methods."}}}